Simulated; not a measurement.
{"formula": "AlTi4S8", "space_group": "R-3m", "property": "band gap", "method": {"name": "HSE06, without phonons or spin–orbit coupling", "program": "dft", "known_error": "In our tests on 44 magnetic insulators of 3d metals, HSE06 missed the measured gap, mostly an edge of absorption, by 0.7 eV on average, and was usually too wide."}, "notes": ["Whether the gap is direct is judged in the zone of the magnetic cell, which is twice as large as the crystal's primitive cell and folds its bands.", "HSE06 can hold up moments and open a false gap in a compound that is really a metal, as many with one d electron or a mixed valence are.", "The remaining notes are on the crystal's structure and ground state.", "Without a U, r²SCAN can turn an insulating sulfide or selenide with moments into a metal, as r²SCAN did GaV₄S₈ in our tests, though most such metals had no gap in HSE06 either."], "caution": "Some of these results are doubtful; see the notes after them.", "structure": {"cell": {"a": 6.803, "c": 17.869}, "sites": [["Al", "3a", 0, 0, 0], ["Ti", "3b", 0, 0, 0.5], ["Ti", "9d", 0.5, 0, 0.5], ["S", "6c", 0, 0, 0.2452], ["S", "18h", 0.163, 0.837, 0.0838]], "relaxed_in": "r²SCAN", "starting_structure": "a calculated one from the Alexandria database"}, "values": {"band_gap_eV": 0.11, "gap_type": "indirect", "least_direct_gap_eV": 0.37, "sizes_of_the_largest_moments_within_atomic_spheres_μB": {"Ti": 0.95}}, "ground_state": {"method": "r²SCAN", "program": "dft", "energy_above_hull_meV_per_atom": 68, "band_gap_eV": 0.0, "magnetic_order": "antiferromagnetic"}, "notes_on_the_results": {"notes": ["HSE06's run for the gap ends with other moments than the ground state's: the moment on one Ti goes from 0.14 to 0.63 μB.", "The remaining notes are on the crystal's structure and ground state.", "The crystal lies 68 meV per atom above another structure of this formula, one built by analogy with a form of GaTi₄S₈, in space group F-43m.", "Only some starts reach its moments, and DFT often gives such a metal moments that the real one lacks, so this one's may not be real."]}, "run_times": {"this_property": ["HSE06 single point with band energies, 4 runs (26 atoms, 32 k-points, spin-polarised): from 2.7 min (bands at 5 k-points) to 4.0 min (bands at 6 k-points) on 32 vCPUs (Intel Xeon), summing to 13 min.", "PBEsol+U single point, 2 runs (26 atoms, 8 k-points, spin-polarised): 32 to 33 s each on 4 vCPUs (Intel Xeon).", "PBEsol+U search for the lowest filling of the orbitals (26 atoms, 8 k-points, spin-polarised, light settings): 2.5 min on 4 vCPUs (Intel Xeon).", "Together these used 7.2 vCPU-hours."]}}